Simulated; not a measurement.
{"formula": "CuInNpSe3", "space_group": "Cmcm", "property": "electric field gradients and quadrupole couplings", "method": {"name": "r²SCAN+rVV10", "program": "dft", "known_error": "In our tests on 74 crystals, none a known magnet or with a U, 83 quadrupole couplings lay typically 10% from the measured ones, but small ones can be far off, and in four salts with nearly degenerate d orbitals Fe's Mössbauer splittings were mostly 1.6 to 3 times too large."}, "notes": ["The gradients are for atoms at rest. Vzz is the tensor's principal value of largest size. A coupling is the size of eQVzz/h, for the isotope's tabulated quadrupole moment Q (Stone, IAEA, INDC(NDS)-0833, 2021). A site's number counts its element's sites in the structure's order.", "Spin–orbit coupling is left out, which can move the gradients at and beside In and Np. In our tests it moved some heavy elements' by next to nothing, and Bi's in Bi₂Se₃ by over half.", "The gradients are those of the magnetic state, whose order, uneven filling of the orbitals or slight distortion can give a site a gradient or an asymmetry that the structure's symmetry forbids. Where it makes a site's atoms differ, the largest is given. An NQR line leaves out the hyperfine field of that order, which would split it.", "The remaining notes are on the crystal's structure and ground state.", "A partly filled 5f shell has several states in r²SCAN, and a calculation can end in one that is up to 0.1 eV per atom above the lowest, with another gap and another ranking of the magnetic orders.", "The ground state's moments on neptunium are the spins alone, without the orbital moments that spin–orbit coupling brings. The real moments on neptunium, and their order, may be quite different, or they may vanish.", "r²SCAN puts the filled 5f levels of neptunium too high and the empty ones too low, so the real gap may be much wider than r²SCAN's.", "r²SCAN+rVV10 can choose the wrong magnetic order, or give one to a crystal that really has none."], "caution": "Some of these results are doubtful; see the notes after them.", "values": {"sites": {"Cu": {"Vzz_1e21_V_per_m2": 0.42, "asymmetry": 0.2, "Vzz_axis": "along b", "isotope": "63Cu", "quadrupole_coupling_size_MHz": 2.25, "highest_NQR_line_MHz": 1.13}, "In": {"Vzz_1e21_V_per_m2": 1.61, "asymmetry": 0.57, "isotope": "115In", "quadrupole_coupling_size_MHz": 30.1, "highest_NQR_line_MHz": 4.88}, "Np": {"Vzz_1e21_V_per_m2": null}, "Se1": {"Vzz_1e21_V_per_m2": -10.6, "asymmetry": 0.73}, "Se2": {"Vzz_1e21_V_per_m2": 9.33, "asymmetry": 0.32}}}, "structure": {"cell": {"a": 4.051, "b": 14.107, "c": 10.592}, "sites": [["Cu", "4c", 0, 0.4656, 0.25], ["In", "4c", 0, 0.7498, 0.25], ["Np", "4a", 0, 0, 0], ["Se", "4c", 0, 0.068, 0.25], ["Se", "8f", 0, 0.3674, 0.0626]], "relaxed_in": "r²SCAN+rVV10", "starting_structure": "a calculated one from the Alexandria database"}, "ground_state": {"method": "r²SCAN+rVV10", "program": "dft", "energy_above_hull_meV_per_atom": 84, "magnetic_order": "antiferromagnetic"}, "notes_on_the_results": {"notes": ["In 10²¹ V/m², Vzz comes out as +5.88 (asymmetry 0.90) at Np. That isn't given as a value, since the f shell may be partly filled, and this calculation can't be relied on for which of its orbitals are filled.", "By Löwdin's projections, Cu's d orbitals hold 9.74 electrons, and dxy + dx²−y² − (dxz + dyz)/2 − dz² is −0.02, with z along the axis of Vzz. These counts move charge from anions to cations, so they compare only between sites with like neighbours, and to about 0.03 electron. A positive imbalance makes Vzz more positive, but uneven p orbitals, which aren't counted, often outweigh it.", "Where the asymmetry is near 1, Vzz's sign and axis say little.", "The remaining notes are on the crystal's structure and ground state.", "The ground state's band edges weren't searched for again with spin–orbit coupling, so its gap with that may be too wide."]}, "run_times": {"this_property": ["r²SCAN+rVV10 single point with electric field gradients (24 atoms, 72 k-points, spin-polarised): 8.1 min on 16 vCPUs (Intel Xeon).", "r²SCAN+rVV10 single point (24 atoms, 72 k-points, spin-polarised): 7.9 min on 16 vCPUs (Intel Xeon).", "Together these used 4.2 vCPU-hours."]}}